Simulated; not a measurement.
{"formula": "Li5Ni5Co2O12", "space_group": "C2", "property": "relaxed structure and formation energy", "method": {"name": "r²SCAN+U (U = 2.4 eV on Ni and 2.3 eV on Co)", "program": "dft", "known_error": "On oxides and halides with a U in our tests, it missed measured formation enthalpies by 0.03 eV per atom and volumes by 1% on average. Its competing phases and elements may have used any of our builds. Put on one zero, their energies agreed within 0.13 meV per atom in nine of ten, but about one magnetic run in fifty ended in another state."}, "notes": ["A learned potential took the relaxation's first steps, and DFT finished it. No distortion of lower symmetry was looked for, except any that an order of spins or orbitals brings, so the crystal may be unstable against one.", "The hull is built from a list of measured and predicted phases of these elements, in the same method. Most of those were relaxed by a learned potential and then loosely by DFT, which in a few left the potential's cell as it was.", "The energies of the metals with a U, and of O₂, F₂ and Cl₂, each have a shift that is fitted to measured formation enthalpies.", "A label such as Li1 counts that element's sites, in the structure's order.", "The formation energy is relative to bcc Li, Ni's fitted energy, Co's fitted energy and O₂'s fitted energy.", "In our tests on oxides, the gap in r²SCAN with a U missed measured ones by 0.5 eV on average, and was about as often too wide as too narrow.", "r²SCAN+U can choose the wrong magnetic order, or give one to a crystal that really has none."], "caution": "Some of these results are doubtful; see the notes after them.", "structure": {"cell": {"a": 4.986, "b": 8.58, "c": 9.541, "beta": 99.63}, "sites": [["Li", "2a", 0, 0, 0], ["Li", "4c", 0.2439, 0.1689, 0.2485], ["Li", "4c", 0.2462, 1.0001, 0.7518], ["Ni", "2a", 0, 0.6622, 0], ["Ni", "2b", 0, 0.1697, 0.5], ["Ni", "2b", 0, 0.5082, 0.5], ["Ni", "4c", 0.2459, 0.8373, 0.2471], ["Co", "2a", 0, 0.3312, 0], ["Co", "2b", 0, 0.8397, 0.5], ["O", "4c", 0.1083, 0.4905, 0.8851], ["O", "4c", 0.1185, 0.9934, 0.3778], ["O", "4c", 0.1161, 0.6789, 0.3834], ["O", "4c", 0.132, 0.3456, 0.3873], ["O", "4c", 0.1372, 0.8209, 0.8873], ["O", "4c", 0.1203, 0.183, 0.8782]], "relaxed_in": "r²SCAN+U (U = 2.4 eV on Ni and 2.3 eV on Co)", "before_relaxation": {"source": "a calculated one from the Materials Project", "space_group": "C2", "cell": {"a": 4.963, "b": 8.725, "c": 9.638, "beta": 100.25}, "sites": [["Li", "2a", 0, 0, 0], ["Li", "4c", 0.2453, 0.1656, 0.2456], ["Li", "4c", 0.2495, 0.9983, 0.7546], ["Ni", "2a", 0, 0.6651, 0], ["Ni", "2b", 0, 0.1688, 0.5], ["Ni", "2b", 0, 0.5008, 0.5], ["Ni", "4c", 0.2453, 0.8379, 0.2462], ["Co", "2a", 0, 0.3336, 0], ["Co", "2b", 0, 0.8356, 0.5], ["O", "4c", 0.1115, 0.4954, 0.8858], ["O", "4c", 0.1169, 0.9917, 0.3817], ["O", "4c", 0.1326, 0.6798, 0.3862], ["O", "4c", 0.1356, 0.3321, 0.3803], ["O", "4c", 0.1363, 0.8202, 0.8871], ["O", "4c", 0.1433, 0.1788, 0.8861]]}}, "values": {"formation_energy_eV_per_atom": -1.485, "energy_above_hull_meV_per_atom": 42, "band_gap_eV": 0.09, "gap_is_direct": true, "least_direct_gap_eV": 0.09, "density_g_per_cm3": 5.27, "volume_Å3_per_atom": 8.38, "magnetic_order": "ferromagnetic", "kind_of_order_is_decided_in_this_method": true, "net_moment_μB_per_formula_unit": 9.0, "dimensions_of_bonding": 3, "is_polar": true, "nearest_neighbours_Å": {"Co–O": 1.89, "Ni–O": 1.93, "Li–O": 2.0}, "neighbours": {"Li1, Li2 and Li3": "6 O at 2.00 to 2.20 Å [LiO₆ octahedron, uneven bonds, angles 83 to 97°]", "Ni1 and Ni3": "6 O at 1.93 to 2.06 Å [NiO₆ octahedron, angles 83 to 94°]", "Ni2 and Ni4": "6 O at 1.97 to 2.15 Å [NiO₆ octahedron, angles 82 to 98°]", "Co1": "6 O (4 at 1.89 and 2 at 1.95 Å) [CoO₆ octahedron, angles 87 to 95°]", "Co2": "6 O (4 at 1.92 and 2 at 1.97 Å) [CoO₆ octahedron]", "O1 and O6": "1 Co at 1.89 Å, 2 Ni at 1.97 to 2.06 Å and 3 Li at 2.01 to 2.20 Å", "O2, O3 and O4": "1 Co at 1.92 to 1.97 Å, 3 Ni at 1.94 to 2.15 Å and 2 Li at 2.02 to 2.19 Å", "O5": "2 Ni at 1.93 and 2.12 Å, 1 Co at 1.95 Å and 3 Li (1 at 2.00, 1 at 2.06 and 1 at 2.14 Å)"}, "shortest_distances_of_other_pairs_Å": {"Li–Ni": 2.83, "Ni–Co": 2.83, "Li–Li": 2.84, "Li–Co": 2.84, "Ni–Ni": 2.85}, "lowest_mixture_of_other_formulas": [{"formula": "Li2NiO3", "space_group": "C2/m", "share_of_atoms": 0.375, "formation_energy_eV_per_atom": -1.604, "structure_is_from": "the Materials Project"}, {"formula": "LiCoO2", "space_group": "R-3m", "share_of_atoms": 0.333, "formation_energy_eV_per_atom": -1.699, "structure_is_from": "the Materials Project"}, {"formula": "NiO", "space_group": "Fm-3m", "share_of_atoms": 0.292, "formation_energy_eV_per_atom": -1.234, "structure_is_from": "the Materials Project"}], "energy_above_that_mixture_meV_per_atom": 42, "lower_form_from_the_search_of_magnetic_orders": {"space_group": "C2", "cell": {"a": 4.95, "b": 8.567, "c": 9.542, "beta": 99.86}, "sites": [["Li", "2a", 0, 0, 0], ["Li", "4c", 0.2489, 0.1657, 0.2474], ["Li", "4c", 0.2517, 1.0041, 0.7518], ["Ni", "2a", 0, 0.6645, 0], ["Ni", "2b", 0, 0.1718, 0.5], ["Ni", "2b", 0, 0.5101, 0.5], ["Ni", "4c", 0.2427, 0.8395, 0.2463], ["Co", "2a", 0, 0.3329, 0], ["Co", "2b", 0, 0.8418, 0.5], ["O", "4c", 0.1106, 0.4972, 0.887], ["O", "4c", 0.1166, 0.9959, 0.3771], ["O", "4c", 0.1136, 0.6799, 0.3841], ["O", "4c", 0.1297, 0.348, 0.3858], ["O", "4c", 0.1323, 0.8179, 0.8885], ["O", "4c", 0.1482, 0.1783, 0.8855]]}}, "notes_on_the_results": {"notes": ["Through its 6 O, Li1 shares edges with 4 Li, 5 Ni and 3 Co, and corners with 4 Li (Li–O–Li 171 to 172°) and 2 Ni. Through their 6 O, Li2 and Li3 each share edges with 4 Li, 6 Ni and 2 Co, and corners with 1 Li (Li–O–Li 171 to 172°), 3 Ni and 2 Co. Through its 6 O, Ni1 shares edges with 7 Li, 2 Ni and 3 Co, and corners with 4 Li and 2 Ni (Ni–O–Ni 171°). Through their 6 O, Ni2 and Ni3 each share edges with 4 Li, 5 Ni and 3 Co, and corners with 4 Li and 2 Ni (Ni–O–Ni 174 to 175°). Through its 6 O, Ni4 shares edges with 7 Li, 3 Ni and 2 Co, and corners with 1 Li, 3 Ni (Ni–O–Ni 171 to 175°) and 2 Co. Through its 6 O, Co1 shares edges with 7 Li and 5 Ni, and corners with 4 Li and 2 Ni. Through its 6 O, Co2 shares edges with 4 Li and 8 Ni, and corners with 4 Li and 2 Ni.", "The search of magnetic orders also led to another form, with space group C2 and 8.31 Å³ per atom, which is 10 meV per atom lower, and which the energy above the hull doesn't count. That form is ferromagnetic, with moments of up to 1.63 μB within atomic spheres.", "Neighbours in that form: Li1 and Li3 have 6 O at 2.01 to 2.20 Å [LiO₆ octahedron, angles 81 to 97°]. Li2 has 6 O at 2.00 to 2.19 Å [LiO₆ octahedron, angles 83 to 95°]. Ni1 has 6 O (2 at 1.88, 2 at 1.89 and 2 at 1.93 Å) [NiO₆ octahedron, angles 84 to 93°]. Ni2 and Ni4 have 6 O at 2.00 to 2.14 Å [NiO₆ octahedron, angles 82 to 97°]. Ni3 has 6 O (2 at 1.94, 2 at 1.97 and 2 at 2.06 Å) [NiO₆ octahedron, angles 85 to 93°]. Co1 and Co2 have 6 O at 1.91 to 1.97 Å [CoO₆ octahedron, angles 82 to 94°]. O1 has 1 Co at 1.91 Å, 2 Ni at 1.93 and 2.07 Å and 3 Li (1 at 2.01, 1 at 2.04 and 1 at 2.13 Å). O2, O3 and O4 have 1 Co at 1.92 to 1.97 Å, 3 Ni at 1.94 to 2.14 Å and 2 Li at 2.02 to 2.19 Å. O5 and O6 have 2 Ni at 1.88 to 2.08 Å, 1 Co at 1.94 to 1.95 Å and 3 Li at 2.00 to 2.20 Å. The shortest Li–Ni distance is 2.79 Å, Ni–Co 2.83 Å, Li–Li 2.83 Å, Ni–Ni 2.84 Å and Li–Co 2.85 Å.", "The other values and the later notes are of the crystal, and not of that form.", "No other structure of this formula was found to lie lower.", "Occupations of the d shells' natural orbitals, out of 1 for each spin, with U = 2.3 eV on Co and 2.4 eV on Ni: Ni1, majority 1.00 × 3, 0.99, 0.73 and minority 1.00 × 3, 0.27, 0.22; Ni2, majority 1.00 × 3, 0.99, 0.97 and minority 1.00 × 3, 0.17, 0.16; Ni3, majority 1.00 × 3, 0.99, 0.77 and minority 1.00 × 3, 0.25, 0.21; Ni4, majority 1.00 × 3, 0.98, 0.94 and minority 1.00 × 3, 0.18, 0.14. Other sites are left out.", "The electrons with a U may settle in several states, and this is the lowest that a search found in this cell.", "The band gap is direct, at the zone-boundary point k = (0.5, 0.5, −0.5). Both edges of the gap belong to the majority spin. Here k is in the reciprocal axes of the conventional cell."]}, "run_times": {"relaxation_and_ground_state": ["The learned potential PET-OMat, first guess at the structure, which DFT may not use (24 atoms): 12 s on 4 vCPUs (AMD EPYC).", "r²SCAN+U single point, 16 runs (24 atoms, spin-polarised): from 10 s (32 k-points, light settings) to 54 s (50 k-points) on 4 vCPUs (AMD EPYC), summing to 8.1 min.", "r²SCAN+U single point, 70 runs: from 7 s (24 atoms, 147 k-points, light settings) to 3.5 min (96 atoms, 36 k-points, spin-polarised, light settings) on 16 vCPUs, summing to 66 min.", "r²SCAN+U search for the lowest filling of the orbitals, 4 runs (24 atoms, 12 k-points, spin-polarised, light settings): 94 s to 13 min each on 4 vCPUs (AMD EPYC), summing to 23 min.", "r²SCAN+U single point, 7 runs (24 atoms, spin-polarised): from 51 s (48 k-points) to 2.4 min (45 k-points) on 4 vCPUs (AMD EPYC), summing to 13 min.", "r²SCAN+U single point (24 atoms, 147 k-points, spin-polarised, light settings): 48 s on 16 vCPUs (AMD EPYC).", "r²SCAN+U relaxation, 11 runs (spin-polarised): from 56 s (24 atoms, 108 k-points, 13 steps) to 10 min (24 atoms, 192 k-points, 22 steps) on 16 vCPUs, summing to 49 min.", "r²SCAN+U relaxation, 2 runs (24 atoms, spin-polarised): 9.8 min (500 k-points, 2 steps) and 14 min (224 k-points, 10 steps) on 16 vCPUs (AMD EPYC).", "r²SCAN+U single point with band energies, 2 runs (24 atoms, 500 k-points, spin-polarised): 2.2 min (bands at 359 k-points) and 2.4 min (bands at 121 k-points) on 16 vCPUs.", "Together these used 41 vCPU-hours."]}}